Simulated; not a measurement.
{"formula": "Rb2AgNbS4", "space_group": "Fddd", "property": "point defect", "of": {"defect": "Ag on Nb's site"}, "method": {"name": "r²SCAN+rVV10 supercell at one k-point, searched from several starting structures in PBEsol, corrected for its size, and set against HSE06's band edges", "program": "VASP 6.6.1, with our DFT code for the band edges and the permittivity, our DFT code for the search for higher spins, and pydefect 0.10.1 for the correction", "known_error": "This sort of defect wasn't checked systematically, but donors' levels deeper than 0.1 eV were 0.4 eV from measured ones on average, and anion vacancies' 0.6 eV, and localised holes were up to 0.8 eV too deep; formation energies were 0.5 eV off for Schottky and Frenkel pairs, nearly all in halides, and a like calculation of neutral oxygen vacancies was 0.8 eV off."}, "notes": ["Charges from +2 to −4 were calculated, in a supercell of 48 atoms whose images lie 11.1 Å apart. There, at one mean-value k-point, away from Γ, VASP relaxed 25 defect structures with PBEsol, and then, with r²SCAN+rVV10, the best at each charge that the defect held. A relaxation stops, often at its first step in the second functional, once it is predicted to gain under 4 meV more in the first or 8 meV in the second, and that gain is counted. One that runs out of steps may have up to 50 meV left. The size correction (after Kumagai and Oba) uses a static permittivity of 5.6 to 7.9 by axis.", "Where Ag has a partly filled d or f shell, its levels are less sure, since r²SCAN misplaces such a shell.", "The remaining notes are on the crystal's structure and ground state.", "r²SCAN+rVV10 puts Cu's and Ag's filled d levels too high, so such a compound's gap is typically 0.6 to 1.1 eV too narrow, and can close."], "caution": "Some of these results are doubtful; see the notes after them.", "values": {"host_band_gap_eV": 3.13, "stable_charges": null, "transition_levels": [{"charges": "+1/0", "above_valence_band_eV": null, "below_conduction_band_eV": null}, {"charges": "0/-1", "above_valence_band_eV": null, "below_conduction_band_eV": null}, {"charges": "-1/-2", "above_valence_band_eV": 2.66, "below_conduction_band_eV": 0.47, "kind": "hole localised at the defect"}], "formation_energy_with_fermi_level_at_valence_band_top_eV": {"+1": null, "0": null, "-1": 3.64, "-2": 6.3, "-3": 9.57, "-4": 13.35}, "formation_energy_with_fermi_level_in_mid_gap_eV": null, "growth_for_these_energies": {"favours_the_defect": "most", "chemical_potentials_from_elements_at_0_K_eV": {"Ag": -0.16, "Nb": -4.23}, "in_equilibrium_with": ["solid Rb₃NbS₄ from the Materials Project", "solid Rb₂S₅ from the Materials Project", "solid RbAg₅S₃ from the Materials Project"]}, "opposite_growth": {"chemical_potentials_from_elements_at_0_K_eV": {"Ag": 0.0, "Nb": -2.96}, "in_equilibrium_with": ["elemental Ag", "solid Rb₃NbS₄ from the Materials Project", "solid RbNb₂S₄ (structure by analogy)"], "adds_to_formation_energy_eV": 1.11}, "unpaired_electrons": {"+1": null, "0": null, "-1": 1, "-2": 0}}, "structure": {"origin_choice": 2, "cell": {"a": 5.906, "b": 13.459, "c": 23.266}, "sites": [["Rb", "16g", 0.125, 0.125, 0.4443], ["Ag", "8a", 0.125, 0.125, 0.125], ["Nb", "8b", 0.125, 0.125, 0.625], ["S", "32h", 0.0917, 0.2737, 0.9322]], "relaxed_in": "r²SCAN+rVV10", "starting_structure": "a measured one from the Crystallography Open Database"}, "ground_state": {"method": "r²SCAN+rVV10", "program": "our DFT code", "energy_above_hull_meV_per_atom": 0, "magnetic_order": "none"}, "notes_on_the_results": {"notes": ["Aligned by the mean electrostatic potential, HSE06's valence-band top lies 0.38 eV below r²SCAN+rVV10's, and its conduction-band bottom 0.31 eV above r²SCAN+rVV10's, whose gap is 2.45 eV with the supercell's settings. Unless it is said below, a deep level stays put while those edges move, so its depth changes by that edge's shift.", "The level (0/−1) isn't settled, since if the localised hole comes out too deep, it comes out too near the valence band. At the level (−1/−2) the hole is localised on and around one Ag (one with 4 S neighbours). Its energy is taken from the orbital that it empties, in the distorted cell with that orbital filled, since r²SCAN would spread it out, and moves with the valence-band top from r²SCAN to HSE06. In our tests holes that spread this far over their neighbours came out 0.2 to 0.3 eV too deep in a cell of the usual size.", "At a charge of −2, it has 4 S at 2.42 to 2.75 Å and 1 Ag at 2.92 Å, where Nb had 4 S at 2.29 Å and 1 Ag at 2.95 Å, and lies 0.9 Å off the site, and 2 S atoms have moved 0.8 to 0.9 Å off their sites, and two S have formed a bond of 2.15 Å. At a charge of 0, it has 3 S at 2.29 to 2.38 Å, where Nb had 4 S at 2.29 Å (of which 1 S is now 3.11 Å away), and lies 0.8 Å off the site, and one S atom has moved 1.4 Å off its site, and two S have formed a bond of 2.04 Å. At a charge of +1, with one unpaired electron and 70% of the atoms' spin on three S and one Ag, it has 3 S at 2.27 to 2.38 Å, where Nb had 4 S at 2.29 Å (of which 1 S is now 3.21 Å away), and lies 1.0 Å off the site, and one S atom has moved 1.5 Å off its site, and two S have formed a bond of 2.00 Å. At a charge of −1 the defect has the localised hole. 29% of its orbital is on one Ag, with 47% in all on three S nearby. The Ag's 4 bonds to S, of 2.42 to 2.75 Å, change by between −0.24 and +0.19 Å. The Ag moves 0.43 Å relative to those neighbours.", "At a charge of −4 it or the atoms near it can rearrange, but the best such structure that was found seems to miss being stable by 0.79 eV (which isn't settled) where it comes nearest: it has 4 S at 2.62 to 2.67 Å and 2 Ag at 2.94 Å, where Nb had 4 S at 2.29 Å and 2 Ag at 2.95 Å.", "Where a closed shell's last filled and first empty orbitals lay close in energy and were at least partly localised, our DFT code relaxed it in r²SCAN+rVV10 both without spin and as a triplet. For the charge of +2, where they lay 0.04 eV apart, the triplet was then relaxed in VASP too, and there it lies 0.03 eV lower than the closed shell, and so takes its place. So the spin at +2 is unsure in r²SCAN+rVV10. The same test on that triplet gave a quintet, which lies 0.35 eV higher than the triplet once the spread carriers have moved with the band edges (0.02 eV lower before). So the spin at +2 is unsure in r²SCAN+rVV10. For the charge of 0, where they lay 0.53 eV apart, the triplet lies 0.23 eV higher than the closed shell. For the charge of −4, where they lay 0.29 eV apart, the triplet puts an electron into the conduction band, and so isn't counted as a state of the defect; its total energy is 0.56 eV higher than the closed shell's. No state with opposed spins and no net moment was sought.", "The following capture's numbers are only for information, and aren't settled, since the carrier is loosely trapped, and in GaN such a one's emission came out 0.8 eV too low. At a charge of −1 the defect can capture an electron from the conduction-band bottom, which frees 0.47 eV. The atoms then move, by 6.7 amu^½ Å in mass-weighted distance, and give 0.39 eV to phonons, so the emission peaks at 0.08 eV. Of that relaxation, 0.14 eV is the correction for the cell's size, mostly for the ions' polarisation beyond it. The motion and its forces are only those within the cell. By the forces that set off that motion, the phonons' mean energy is 23 meV, and so the Huang–Rhys factor is 17. That makes the band 0.22 eV wide at half its height in the cold, and 0.35 eV at 300 K. The two states' parabolas cross 0.00 eV up, which is the classical barrier to capture without light. Any error in HSE06's gap passes into these energies.", "This method gives each carrier all of its band edge's move from r²SCAN to HSE06, or none of it, though a carrier may really take a part. Carriers that several atoms near the defect share are given none, which may leave the calculated state too low at a charge of +1 and 0. So the energy at a charge of +1 turns on that, and isn't settled. That leaves the list of stable charges and the level (+1/0) unsettled.", "The size correction reaches 4.1 eV, so the energy at a charge of −3 and −4 is less sure. Each charge's spin was chosen at a k-point that splits degenerate levels, and in PBEsol unless another came close there or a triplet was run as above, so a higher one may be the true one. Only the nearest neighbours are listed, so longer bonds may be left out. HSE06 often makes so wide a gap too narrow, by a few tenths of an eV or, in the widest, by over 2 eV, so levels may lie further from one edge or both than is given, and one just inside the true gap may be missed. The edges' error also passes into the formation energies of charged states, and of those with a shallow or localised carrier.", "With two or more holes, this defect may have a lower structure than the search found, since the atoms around it can then bond or move in more ways than were tried. So the values that this is likeliest to change aren't given, and the others are for the structures that were found."]}, "run_times": {"this_property": ["Our DFT code, r²SCAN single point, 2 runs (16 atoms): 11 s (20 k-points) and 24 s (120 k-points) on 4 vCPUs (AMD EPYC).", "Our DFT code, r²SCAN single point with band energies (16 atoms, 20 k-points, bands at 64 k-points): 11 s on 16 vCPUs (AMD EPYC).", "Our DFT code, r²SCAN single point with band energies (16 atoms, 20 k-points, bands at 20 k-points): 22 s on 4 vCPUs (AMD EPYC).", "Our DFT code, HSE06 single point with band energies (16 atoms, 24 k-points, bands at 2 k-points): 3.4 min on 16 vCPUs (AMD EPYC).", "Our DFT code, r²SCAN single point with band energies (16 atoms, 75 k-points, bands at 4 k-points): 19 s on 4 vCPUs (AMD EPYC).", "Our DFT code, r²SCAN DFPT Γ-point phonons, permittivity and Born charges with their ground state (16 atoms, 40 k-points, further k-points of its own for the field's response): 55 s on 16 vCPUs (AMD EPYC).", "pydefect, finite-size charge corrections, 38 runs: 2 to 6 s each on 4 vCPUs, summing to 1.7 min.", "Our DFT code, r²SCAN+rVV10 relaxation of a supercell's atoms, to compare its spins, 8 runs (48 atoms, 1 k-point): from 66 s (3 steps) to 8.9 min (spin-polarised, 16 steps) on 4 vCPUs (Intel Xeon), summing to 34 min.", "Its runs, timed or not, include those on the perfect crystal, and any on an element, but not those behind its hull of competing phases."]}}